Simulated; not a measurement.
{"formula": "HfMnZn11", "space_group": "C2/m", "property": "relaxed structure and formation energy", "method": {"name": "r²SCAN", "program": "dft", "known_error": "On magnetic metals in our tests, it missed measured formation enthalpies by 0.08 eV per atom and volumes by 2% on average. Its competing phases and elements may have used any of our builds. Put on one zero, their energies agreed within 0.13 meV per atom in nine of ten, but about one magnetic run in fifty ended in another state."}, "notes": ["A learned potential took the relaxation's first steps, and DFT finished it. No distortion of lower symmetry was looked for, except any that an order of spins or orbitals brings, so the crystal may be unstable against one.", "The values with spin–orbit coupling rest on a further run, with no atom moved and the spins started along c. All the others leave it out.", "The hull is built from a list of measured and predicted phases of these elements, in the same method. Most of those were relaxed by a learned potential and then loosely by DFT, which in a few left the potential's cell as it was.", "In our tests the cohesive energies of 22 transition metals missed by 0.4 eV per atom on average, and a compound carries its elements' errors in proportion.", "The states at the Fermi level are averaged over about 0.1 eV.", "A label such as Zn1 counts that element's sites, in the structure's order.", "The formation energy is relative to hcp Hf, antiferromagnetic δ-Mn (lower in r²SCAN than its usual form) and hcp Zn.", "Our list of phases has no other structure of this formula, so none was compared.", "r²SCAN can give a metal moments that are too large, or that the real one lacks, and can choose the wrong order."], "structure": {"cell": {"a": 5.139, "b": 12.164, "c": 6.56, "beta": 112.29}, "sites": [["Hf", "2a", 0, 0, 0], ["Mn", "2c", 0, 0, 0.5], ["Zn", "2d", 0, 0.5, 0.5], ["Zn", "4e", 0.25, 0.25, 0], ["Zn", "8j", 0.1064, 0.3936, 0.212], ["Zn", "8j", 0.1676, 0.174, 0.3501]], "relaxed_in": "r²SCAN", "before_relaxation": {"source": "a calculated one from the Alexandria database", "space_group": "C2/m", "cell": {"a": 5.216, "b": 12.313, "c": 6.632, "beta": 112.46}, "sites": [["Hf", "2a", 0, 0, 0], ["Mn", "2c", 0, 0, 0.5], ["Zn", "2d", 0, 0.5, 0.5], ["Zn", "4e", 0.25, 0.25, 0], ["Zn", "8j", 0.109, 0.3938, 0.2132], ["Zn", "8j", 0.1644, 0.1722, 0.3499]]}}, "values": {"formation_energy_eV_per_atom": -0.106, "energy_above_hull_meV_per_atom": 31, "cohesive_energy_eV_per_atom": 2.09, "band_gap_eV": 0.0, "states_at_fermi_level_per_eV_per_atom": 0.24, "unenhanced_sommerfeld_coefficient_mJ_per_K2_per_mol_of_atoms": 0.58, "density_g_per_cm3": 8.34, "volume_Å3_per_atom": 14.59, "magnetic_order": "antiferromagnetic", "kind_of_order_is_decided_in_this_method": true, "net_moment_μB_per_formula_unit": 0.0, "formation_energy_with_spin_orbit_eV_per_atom": -0.105, "band_gap_with_spin_orbit_eV": 0.0, "states_at_fermi_level_with_spin_orbit_per_eV_per_atom": 0.24, "dimensions_of_bonding": 3, "is_polar": false, "nearest_neighbours_Å": {"Zn–Zn": 2.51, "Mn–Zn": 2.54, "Hf–Zn": 3.0}, "neighbours": {"Hf": "18 Zn at 3.00 to 3.31 Å and 2 Mn at 3.28 Å", "Mn": "10 Zn (4 at 2.54, 2 at 2.57 and 4 at 2.61 Å) and 2 Hf at 3.28 Å [icosahedron]", "Zn1": "8 Zn (4 at 2.52 and 4 at 2.66 Å), 2 Mn at 2.57 Å and 2 Hf at 3.31 Å [icosahedron]", "Zn2": "10 Zn at 2.51 to 2.65 Å and 2 Hf at 3.30 Å [icosahedron]", "Zn3": "9 Zn at 2.51 to 2.85 Å, 1 Mn at 2.54 Å and 2 Hf at 3.14 and 3.17 Å [distorted icosahedron]", "Zn4": "12 Zn at 2.60 to 3.23 Å, 1 Mn at 2.61 Å and 1 Hf at 3.00 Å"}, "lowest_mixture_of_other_formulas": [{"formula": "Hf5Zn39", "space_group": "C2/m", "share_of_atoms": 0.645, "formation_energy_eV_per_atom": -0.155, "structure_is_by_analogy": true}, {"formula": "MnZn3", "space_group": "Pm-3m", "share_of_atoms": 0.308, "formation_energy_eV_per_atom": -0.101, "structure_is_from": "the Materials Project"}, {"formula": "HfZn12", "space_group": "I4/mmm", "share_of_atoms": 0.048, "formation_energy_eV_per_atom": -0.106, "structure_is_from": "Alexandria"}], "energy_above_that_mixture_meV_per_atom": 31}, "run_times": {"relaxation_and_ground_state": ["The learned potential PET-OMat, first guess at the structure, which DFT may not use (13 atoms): 8 s on 4 vCPUs (AMD EPYC).", "r²SCAN single point (13 atoms, 48 k-points, spin-polarised): 20 s on 4 vCPUs (AMD EPYC).", "r²SCAN single point, 9 runs (spin-polarised): from 14 s (13 atoms, 240 k-points, light settings) to 71 s (26 atoms, 224 k-points) on 16 vCPUs (AMD EPYC), summing to 5.1 min.", "r²SCAN relaxation, 3 runs (spin-polarised): from 31 s (13 atoms, 240 k-points, 5 steps) to 1.7 min (26 atoms, 224 k-points, 5 steps) on 16 vCPUs (AMD EPYC), summing to 2.8 min.", "r²SCAN single point (26 atoms, 224 k-points, spin-polarised): 7.8 min on 32 vCPUs (Intel Xeon).", "r²SCAN relaxation (26 atoms, 224 k-points, spin-polarised, 4 steps): 9.6 min on 32 vCPUs (AMD EPYC).", "r²SCAN single point with band energies (26 atoms, 224 k-points, bands at 185 k-points, spin-polarised): 2.4 min on 16 vCPUs (AMD EPYC).", "r²SCAN single point with density of states (26 atoms, 54 k-points, 432-point k-mesh for the density of states, spin-polarised): 65 s on 16 vCPUs (AMD EPYC).", "r²SCAN+SOC single point with density of states (26 atoms, 54 k-points, 432-point k-mesh for the density of states): 3.0 min on 16 vCPUs (AMD EPYC).", "Together these used 13 vCPU-hours."]}}